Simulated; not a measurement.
{"formula": "Tl2MnUCl8", "space_group": "P2/m", "property": "refractive index and optical absorption", "method": {"name": "r²SCAN+U+rVV10 by independent particles, moved to HSE06's gap, without excitons, local fields, phonons or spin–orbit coupling", "program": "dft", "known_error": "We have no test on magnets, and in our tests on 54 other crystals with direct gaps over 1.2 eV, it missed the refractive index measured below the gap by 3% on average."}, "notes": ["Spin–orbit coupling, which is left out, splits a partly filled f shell, and may change the gap and this spectrum markedly.", "The onsets share the error of HSE06's gap. We have no test on such magnets, and in our tests on four magnetic dioxides of actinides HSE06 missed the measured gap by 0.3 eV on average.", "Coordinates of k are in the reciprocal axes of the conventional cell.", "The remaining notes are on the crystal's structure and ground state.", "A partly filled 5f shell has several states in r²SCAN, and a calculation can end in one that is up to 0.1 eV per atom above the lowest, with another gap and another ranking of the magnetic orders. In our tests against measurement, r²SCAN bound uranium's fluorides and chlorides too strongly, by 0.06 to 0.24 eV per atom, and most at its highest valences.", "The ground state's moments on uranium are the spins alone, without the orbital moments that spin–orbit coupling brings. The real moments on uranium, and their order, may be quite different, or they may vanish.", "r²SCAN puts the filled 5f levels of uranium too high and the empty ones too low, so the real gap may be much wider than r²SCAN's, as it was by 1.5 to 2 eV in our tests of three dioxides.", "With spin–orbit coupling a gap in r²SCAN+U+rVV10 is usually too narrow, so it needn't be nearer the real one than the gap without.", "r²SCAN+U+rVV10 can choose the wrong magnetic order, or give one to a crystal that really has none."], "caution": "The crystal's structure or ground state is in some doubt; see the notes after the results.", "values": {"refractive_index_at_long_wavelengths": 1.84, "electronic_permittivity": 3.4, "refractive_index_at_589_nm": 1.89, "refractive_index_at_589_nm_by_polarisation": {"at 34° from a": 1.82, "along b": 1.89, "at 34° from c": 1.95}, "birefringence_at_long_wavelengths": 0.113, "birefringence_at_589_nm": 0.131, "abbe_number": null, "onset_of_direct_absorption_at_1_per_μm_eV": 3.33, "onset_above_band_gap_eV": 0.71, "onset_of_direct_absorption_at_10_per_μm_eV": 4.91, "direct_absorption_at_589_nm_per_μm": 0, "efficiency_of_an_ideal_solar_cell_0.5_μm_thick_by_direct_absorption_percent": 3.3}, "structure": {"cell": {"a": 6.205, "b": 7.999, "c": 7.283, "beta": 90.3}, "sites": [["Tl", "2i", 0, 0.2274, 0], ["Mn", "1g", 0.5, 0, 0.5], ["U", "1h", 0.5, 0.5, 0.5], ["Cl", "2m", 0.3168, 0, 0.2131], ["Cl", "2n", 0.2952, 0.5, 0.1881], ["Cl", "4o", 0.2506, 0.2538, 0.6186]], "relaxed_in": "r²SCAN+U+rVV10 (U = 1.7 eV on Mn)", "starting_structure": "a calculated one from the Alexandria database"}, "ground_state": {"method": "r²SCAN+U+rVV10", "program": "dft", "energy_above_hull_meV_per_atom": 86, "magnetic_order": "ferromagnetic", "kind_of_order_is_decided_in_this_method": false}, "notes_on_the_results": {"notes": ["Every transition is moved up by 1.66 eV, which makes the least direct gap 2.70 eV, as in HSE06. The band gap in HSE06 is 2.62 eV, and without phonons nothing is absorbed between the two.", "The transition across r²SCAN+U+rVV10's least direct gap, at a point near k = (0.32, 0.5, 0.31), is forbidden or nearly so: its Kane energy 2|p|²/m is under 0.01 eV. No transition at that point up to 3.0 eV higher has a mean Kane energy of 1 eV.", "Direct absorption that is under 1 per μm, but can still matter in a thick piece, begins at the least direct gap of 2.70 eV.", "Some polarisation reaches 1 per μm at 2.74 eV, and each has done so by 3.39 eV. But they don't all reach it at once until 3.69 eV.", "Up to 10 eV, the mean ε₂, smoothed by 0.1 eV, has peaks of 0.34 at 4.0 eV and 5.1 at 8.2 eV.", "The mean index rises by 0.0390 from 656 to 486 nm, for an Abbe number of 22.8, which doesn't count, since the crystal absorbs at or near those wavelengths.", "Sunlight (AM1.5G) offers 4.8 mA/cm² above the band gap of 2.62 eV, of which a film 500 nm thick on a mirror, with no reflection at its front, absorbs 1.6 by direct transitions. With only the radiative loss of a perfect absorber with that gap, a film's efficiency would be 3.3%. That is as uncertain as the absorption near the edge.", "The shift exceeds the gap that it corrects, so the strength of the absorption near the edge is uncertain. Where that absorption is strong, the index is uncertain too, even at long wavelengths. In a magnet one shift for all transitions is crude, and those within an ion's own shell, which colour many such crystals, are missing. With Tl and uranium, spin–orbit coupling could lower the edge by anything from almost nothing to about 1.2 eV, and no value from this spectrum is corrected for that. If p, d or f levels of Tl and uranium form a band edge, spin–orbit coupling mixes them, which can brighten a weak or forbidden transition, though not one that parity forbids, and can shrink the spread between polarisations. r²SCAN+U+rVV10 misplaces the f levels of uranium, so the transitions from or to them are unreliable.", "The remaining notes are on the crystal's structure and ground state.", "The magnetic order is undecided, since the lowest states are too close to rank with confidence."]}, "run_times": {"this_property": ["HSE06 single point with band energies, 2 runs (12 atoms, 24 k-points, bands at 7 k-points, spin-polarised): 4.6 to 6.1 min each on 16 vCPUs (AMD EPYC).", "PBEsol+U single point, 2 runs (12 atoms, 8 k-points, spin-polarised): 20 s to 3.8 min each on 4 vCPUs (Intel Xeon).", "PBEsol+U search for the lowest filling of the orbitals (12 atoms, 8 k-points, spin-polarised, light settings): 4.3 min on 4 vCPUs (Intel Xeon).", "r²SCAN+U+rVV10 single point with independent-particle optics, 2 runs (12 atoms, 108 k-points, spin-polarised): 2.2 min (1 k-point for the optics, 37 empty bands) and 20 min (81 empty bands, k·p interpolation between the k-points) on 16 vCPUs (Intel Xeon).", "Together these used 9.2 vCPU-hours."]}}